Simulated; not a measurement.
{"formula": "K3NbTe4", "space_group": "I-43m", "property": "relaxed structure and formation energy", "method": {"name": "r²SCAN+rVV10", "program": "dft"}, "notes": ["A learned potential took the relaxation's first steps, and DFT finished it. No distortion of lower symmetry was looked for, except any that an order of spins or orbitals brings, so the crystal may be unstable against one.", "The values with spin–orbit coupling rest on a further run, with no atom moved. All the others leave it out.", "The hull is built from a list of measured and predicted phases of these elements, in the same method. Most of those were relaxed by a learned potential and then loosely by DFT, which in a few left the potential's cell as it was.", "In our tests the cohesive energies of 22 transition metals missed by 0.4 eV per atom on average, and a compound carries its elements' errors in proportion.", "The formation energy is relative to bcc K, bcc Nb and trigonal Te.", "Without spin–orbit coupling, a narrow gap in r²SCAN+rVV10 of a compound of Sb, Te, Hg or Tl can be too wide as well as too narrow.", "With spin–orbit coupling a gap in r²SCAN+rVV10 is usually too narrow, so it needn't be nearer the real one than the gap without."], "values": {"formation_energy_eV_per_atom": -0.939, "energy_above_hull_meV_per_atom": 20, "cohesive_energy_eV_per_atom": 3.38, "band_gap_eV": 1.17, "gap_is_direct": true, "least_direct_gap_eV": 1.17, "density_g_per_cm3": 3.96, "volume_Å3_per_atom": 37.77, "magnetic_order": "none", "formation_energy_with_spin_orbit_eV_per_atom": -0.934, "band_gap_with_spin_orbit_eV": 1.02, "least_direct_gap_with_spin_orbit_eV": 1.02, "dimensions_of_bonding": 3, "is_polar": false, "nearest_neighbours_Å": {"Nb–Te": 2.63, "K–Te": 3.46}, "neighbours": {"K": "8 Te (4 at 3.46 and 4 at 4.12 Å) [KTe₈ triangular dodecahedron]", "Nb": "4 Te at 2.63 Å [NbTe₄ tetrahedron]", "Te": "1 Nb at 2.63 Å and 6 K (3 at 3.46 and 3 at 4.12 Å)"}, "lowest_mixture_of_other_formulas": [{"formula": "KNb2Te4", "space_group": "Pbcm", "share_of_atoms": 0.438, "formation_energy_eV_per_atom": -0.745, "structure_is_by_analogy": true}, {"formula": "K2Te2", "space_group": "Pbam", "share_of_atoms": 0.312, "formation_energy_eV_per_atom": -1.014, "structure_is_by_analogy": true}, {"formula": "K5Te3", "space_group": "I4/m", "share_of_atoms": 0.25, "formation_energy_eV_per_atom": -1.177, "structure_is_from": "the Materials Project"}], "energy_above_that_mixture_meV_per_atom": -2}, "structure": {"cell": {"a": 8.455}, "sites": [["K", "6b", 0, 0.5, 0.5], ["Nb", "2a", 0, 0, 0], ["Te", "8c", 0.1798, 0.1798, 0.1798]], "relaxed_in": "r²SCAN+rVV10", "before_relaxation": {"source": "a calculated one, made by putting other elements into a structure from the Materials Project or the Crystallography Open Database and relaxing it with the learned potential PET-OMat", "space_group": "I-43m", "cell": {"a": 8.644}, "sites": [["K", "6b", 0, 0.5, 0.5], ["Nb", "2a", 0, 0, 0], ["Te", "8c", 0.1771, 0.1771, 0.1771]]}}, "notes_on_the_results": {"notes": ["The crystal lies 20 meV per atom above another structure of this formula, one built by analogy with a form of K₃NbS₄, in space group Pnma. That structure has a formation energy of −0.959 eV per atom and 38.5 Å³ per atom, and is listed with 32 atoms in its primitive cell. On its own mesh of k-points, that structure's gap is 1.4 eV in r²SCAN+rVV10.", "The relaxed crystal is itself among the listed phases, one from Alexandria.", "No moments survive from a start with parallel spins.", "The band gap is direct, at H."], "on_the_method": {"known_error": "On compounds with a large volume per atom in our tests, it missed measured formation enthalpies by 0.06 eV per atom and volumes by 1.7% on average. Its competing phases and elements may have used any of our builds. Put on one zero, their energies agreed within 0.13 meV per atom in nine of ten, but about one magnetic run in fifty ended in another state."}}, "run_times": {"relaxation_and_ground_state": ["The learned potential PET-MAD, first guess at the structure, which DFT may not use (8 atoms): 9 s on 4 vCPUs (Intel Xeon).", "r²SCAN+rVV10 single point, 2 runs (8 atoms, 3×3×3 k-mesh): 7 s (spin-polarised) and 7 s on 4 vCPUs.", "r²SCAN+rVV10 relaxation, 2 runs (8 atoms): 14 s (3×3×3 k-mesh, 5 steps) and 18 s (5×5×5 k-mesh, 3 steps) on 4 vCPUs (Intel Xeon).", "r²SCAN+rVV10 single point with band energies, 2 runs (8 atoms, 32 k-points): 6 s (bands at 2 k-points) and 9 s (bands at 20 k-points) on 4 vCPUs (AMD EPYC).", "r²SCAN+rVV10+SOC single point with band energies, 2 runs (8 atoms, 3×3×3 k-mesh): 5 s (with a search for the band edges over many further k-points) and 6 s (bands at 8 k-points) on 16 vCPUs (AMD EPYC).", "Together these used 7.6 vCPU-minutes."]}}